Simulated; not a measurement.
{"formula": "Y3RhPt2InSn2", "space_group": "Amm2", "property": "relaxed structure and formation energy", "method": {"name": "r²SCAN", "program": "our DFT code", "known_error": "On alloys and other crystals with few anions or none in our tests, it missed measured formation enthalpies by 0.05 eV per atom and volumes by 1.5% on average. Its competing phases and elements may have used any of our builds. Put on one zero, their energies agreed within 0.13 meV per atom in nine of ten, but about one magnetic run in fifty ended in another state."}, "notes": ["A learned potential took the relaxation's first steps, and DFT finished it. No distortion of lower symmetry was looked for, except any that an order of spins or orbitals brings, so the crystal may be unstable against one.", "The values with spin–orbit coupling rest on a further run, with no atom moved. All the others leave it out. In our tests on six compounds, our DFT code and VASP differed by 0.01 eV per atom on average in the coupling's effect on the formation energy.", "The hull is built from a list of measured and predicted phases of these elements, in the same method. Most of those were relaxed by a learned potential and then loosely by DFT, which in a few left the potential's cell as it was.", "In our tests the cohesive energies of 22 transition metals missed by 0.4 eV per atom on average, and a compound carries its elements' errors in proportion.", "The states at the Fermi level are averaged over about 0.1 eV.", "A label such as Y1 counts that element's sites, in the structure's order.", "Our list of phases has no other structure of this formula, so none was compared.", "r²SCAN puts grey tin, the reference for Sn, about 0.1 eV per atom too far below white tin, the metal (against the real difference in Mehl et al., arXiv:2010.07168). So a metal's formation energy can be about 0.1 eV too high for each Sn atom, as our fit to measured intermetallics also finds, with a wide scatter. That changes its energy above the hull only where elemental Sn is a competing phase."], "values": {"formation_energy_eV_per_atom": -1.115, "energy_above_hull_meV_per_atom": 0, "cohesive_energy_eV_per_atom": 5.35, "band_gap_eV": 0.0, "states_at_fermi_level_per_eV_per_atom": 0.43, "unenhanced_sommerfeld_coefficient_mJ_per_K2_per_mol_of_atoms": 1.01, "density_g_per_cm3": 9.6, "volume_Å3_per_atom": 21.37, "magnetic_order": "none", "formation_energy_with_spin_orbit_eV_per_atom": -1.105, "band_gap_with_spin_orbit_eV": 0.0, "states_at_fermi_level_with_spin_orbit_per_eV_per_atom": 0.45, "dimensions_of_bonding": 3, "is_polar": true, "nearest_neighbours_Å": {"Rh–Sn": 2.71, "Rh–In": 2.79, "Pt–Sn": 2.87, "Y–Pt": 2.99}, "neighbours": {"Y1": "4 Pt at 3.00 Å, 1 Rh at 3.04 Å, 2 In at 3.18 Å and 4 Sn at 3.34 Å", "Y2": "4 Pt (2 at 2.99 and 2 at 3.01 Å), 1 Rh at 3.13 Å, 4 Sn (2 at 3.21 and 2 at 3.31 Å) and 2 In at 3.31 Å", "Rh": "4 Sn at 2.71 Å, 2 In at 2.79 Å and 3 Y (1 at 3.04 and 2 at 3.13 Å)", "Pt": "2 Sn at 2.87 Å, 1 In at 2.89 Å and 6 Y (2 at 2.99, 2 at 3.00 and 2 at 3.01 Å)", "In": "2 Rh at 2.79 Å, 2 Pt at 2.89 Å, 6 Y (2 at 3.18 and 4 at 3.31 Å) and 2 Sn at 3.39 Å", "Sn": "2 Rh at 2.71 Å, 2 Pt at 2.87 Å, 6 Y (2 at 3.21, 2 at 3.31 and 2 at 3.34 Å) and 1 In at 3.39 Å"}, "shortest_distances_of_other_pairs_Å": {"Sn–Sn": 3.42, "Y–Y": 3.81, "Rh–Rh": 3.81, "Pt–Pt": 3.81, "In–In": 3.81}, "lowest_mixture_of_other_formulas": [{"formula": "Y3RhPt2Sn3", "space_group": "P-62m", "share_of_atoms": 0.667, "formation_energy_eV_per_atom": -1.144, "structure_is_from": "OQMD"}, {"formula": "Y3RhPt2In3", "space_group": "P-62m", "share_of_atoms": 0.333, "formation_energy_eV_per_atom": -1.042, "structure_is_from": "OQMD"}], "energy_above_that_mixture_meV_per_atom": -5}, "structure": {"cell": {"a": 3.815, "b": 13.239, "c": 7.616}, "sites": [["Y", "2a", 0, 0, 0], ["Y", "4d", 0, 0.2019, 0.3868], ["Rh", "2a", 0, 0, 0.6008], ["Pt", "4e", 0.5, 0.1672, 0.0901], ["In", "2b", 0.5, 0, 0.3337], ["Sn", "4e", 0.5, 0.1291, 0.7187]], "relaxed_in": "r²SCAN", "before_relaxation": {"source": "a calculated one from the Open Quantum Materials Database", "space_group": "Amm2", "cell": {"a": 3.839, "b": 13.291, "c": 7.652}, "sites": [["Y", "2a", 0, 0, 0], ["Y", "4d", 0, 0.2021, 0.3885], ["Rh", "2a", 0, 0, 0.6], ["Pt", "4e", 0.5, 0.1674, 0.0911], ["In", "2b", 0.5, 0, 0.3336], ["Sn", "4e", 0.5, 0.1289, 0.72]]}}, "notes_on_the_results": {"notes": ["The formation energy is relative to hcp Y (ferromagnetic in r²SCAN, unlike the real metal; the moments lower that metal by about 40 meV per Y atom), fcc Rh, fcc Pt, tetragonal In and grey Sn.", "No lower state came from starting with parallel spins."]}, "run_times": {"relaxation_and_ground_state": ["The learned potential PET-MAD, first guess at the structure, which DFT may not use (9 atoms): 10 s on 4 vCPUs (Intel Xeon).", "Our DFT code, r²SCAN single point, 5 runs (9 atoms): from 11 s (168 k-points, light settings) to 38 s (480 k-points) on 4 vCPUs (AMD EPYC), summing to 1.9 min.", "Our DFT code, r²SCAN relaxation, 2 runs (9 atoms): 18 s (210 k-points, 6 steps) and 20 s (480 k-points, 4 steps) on 16 vCPUs (AMD EPYC).", "Our DFT code, r²SCAN single point with band energies (9 atoms, 210 k-points, bands at 202 k-points): 16 s on 16 vCPUs (AMD EPYC).", "Our DFT code, r²SCAN single point with density of states (9 atoms, 128 k-points, 1,024-point k-mesh for the density of states): 13 s on 16 vCPUs (AMD EPYC).", "Our DFT code, r²SCAN+SOC single point with density of states (9 atoms, 128 k-points, 1,024-point k-mesh for the density of states): 69 s on 16 vCPUs (AMD EPYC).", "Together these used 45 vCPU-minutes."]}}